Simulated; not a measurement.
{"fragment": "cyclo[C(CHC)CH(O)CHCCCH]", "formula": "C8H4O", "face": "Ru(10-11)", "about": "Part of a network of reactions for the thermal atomic layer deposition of Ru on itself. The slab was cut from the crystal at rev-vdW-DF2's lattice (a = 2.711, c = 4.276 Å), and is 6.5 Å thick, with its lowest 50% of atoms held. In rev-vdW-DF2 its surface energy is 10% above that of the lowest face that was tried, (0001). In rev-vdW-DF2's tests of this slab with Cl, CO and an adatom, a finer k-mesh than the energies' moved an energy of adsorption by up to 0.02 eV (1.0%), a wider cell (where the site was the same) by 0.008 eV (0.4%), and more held layers by 0.09 eV (4.8%), where the percentages are of those energies' mean size.", "method": "Plane-wave PAW DFT. rev-vdW-DF2 made the structures and vibrations, from starts that learned potentials proposed, and r²SCAN+rVV10, optB88-vdW and RPBE are single points on those structures. optB88-vdW is close kin to rev-vdW-DF2, so their agreement shows little, and RPBE has no dispersion, so it binds large fragments too weakly. A star marks what is adsorbed. Each fragment is alone in its cell on a clean face, where a film that grows is crowded and rough. Energies are electronic, with no zero-point energy unless they say so. The slab is Ru56, with its lowest 28 atoms held, in a cell of 0.93 nm² by 22.5 Å, with a dipole correction. Its k-mesh is 2×2 shifted for structures and 3×3 for energies, which are extrapolated from a Gaussian smearing of 0.2 eV. Each energy had a search for lower electronic states. rev-vdW-DF2's also tested for a magnet, and the other methods have spin only where it found one. Free molecules and solids were relaxed in rev-vdW-DF2 too, in cells and meshes of their own, and each method has one cutoff for them and the slab. Atoms count as bonded within 1.22 times the sum of their covalent radii plus 0.1 Å, and hollows of different stacking aren't told apart. Wavenumbers are with the slab held still, so by the reduced mass the stretch of a bond to one of its atoms is too low, by up to about half where that atom is much the lighter.", "search": "The learned potential PET-MAD relaxed 112 starts, which were made by docking it at random sites. It then tried 96 changes to the lowest. Another learned potential relaxed 144 more starts. DFT relaxed 3 of the proposed structures.", "known_errors": ["Against 9 binding energies of H, O and small molecules on Ru, Rh and Ir, derived from measurements, the mean absolute error was 0.33 eV (29% of the mean size) in rev-vdW-DF2, 0.49 (43%) in r²SCAN+rVV10, 0.33 (29%) in optB88-vdW and 0.29 (25%) in RPBE. In rev-vdW-DF2, all of them were too strong. RPBE's error is mostly that of NH₃ and two alkanes, which it binds too weakly or not at all. In rev-vdW-DF2, 7 differences between them of over 0.2 eV (0.61 on average) were 25% off, and 100% had the right sign. So rev-vdW-DF2 missed our pass mark (0.2 eV and 25%, with differences under 50% off and 85% right in sign). Trends between faces are barely tested. No measured case had a halogen, a precursor or a large ligand, or was on Mo or a compound.", "A random 75 early fragments were searched again, about three times as hard and from another seed. In rev-vdW-DF2 that found a state over 0.1 eV lower (3% of a mean formation energy) in 6 of them, by at most 0.8 eV. The larger ones among them had had about 50 to 65 starts on PET-MAD, where later ones have 112."], "first_starts_that_became_something_else_on_PET-MAD": {"cyclo[C(CHC)C(O)CHCCCH]* + H*": 19, "cyclo[C(CHC)(CHO)CHCCCH]*": 6, "[C]1[C][CH][CH]2[O][C][CH][C]2[CH]1*": 6, "cyclo[C(CHC)CCCCHCH(O)]* + H*": 4, "others": 22}, "formation_energy_eV": {"reaction": "8 CH4(g) + H2O(g) → cyclo[C(CHC)CH(O)CHCCCH]* + 15 H2(g)", "rev-vdW-DF2": 7.48, "r²SCAN+rVV10": 8.47, "optB88-vdW": 7.71, "RPBE": 10.82, "range": "3.34 eV, 39% of their mean size (0.99 eV without RPBE)", "signs": "agree"}, "in_rev-vdW-DF2": {"bonded": "C to 4 Ru; C to 1 Ru (×4); C to 2 Ru (×2); O to 1 Ru", "bonds_to_the_slab_Å": {"C1–Ru(s)": [2.02, 2.12, 2.19, 2.5], "C2–Ru(s)": [2.17], "C4–Ru(s)": [2.18], "C5–Ru(s)": [2.17], "C7–Ru(s)": [2.13, 2.14], "C8–Ru(s)": [2.06, 2.15], "C9–Ru(s)": [2.21], "O13–Ru(s)": [1.97]}, "own_bonds_Å": {"C1–C2": 1.45, "C2–C4": 1.46, "C4–C5": 1.5, "C5–C7": 1.46, "C7–C8": 1.43, "C8–C9": 1.43, "C4–C11": 1.55, "C9–C11": 1.53, "C11–O13": 1.43}, "bader_charge_e": -1.71, "bader_charges_e": {"C1": -0.54, "C2": -0.08, "C4": -0.11, "C5": -0.12, "C7": -0.27, "C8": -0.28, "C9": -0.11, "C11": 0.52, "O13": -0.93}, "work_function_eV": {"clean": 5.2, "with_it": 4.76}, "d_band_centre_of_the_bonded_atoms_when_clean_eV": -1.38, "largest_move_of_a_slab_atom_Å": 0.23, "wavenumbers_cm-1": "163 187 209 321 329 352 400 417 433 455 473 496 522 548 563 581 665 725 780 807 849 871 914 925 963 1064 1106 1112 1174 1192 1237 1257 1268 1278 1333 2847 3011 3024 3024", "poses_and_their_eV_above_it_on_the_structures_mesh": [["C to 4 Ru; C to 1 Ru (×4); C to 2 Ru (×2); O to 1 Ru", 0.0], ["C to 3 Ru; C to 1 Ru (×4); C to 2 Ru (×2); O to 2 Ru", 0.16], ["C to 4 Ru; C to 1 Ru (×4); C to 2 Ru (×2); O to 2 Ru", 0.41]], "structure_Å": "C1 0.00 0.00 1.00; C2 -0.52 0.92 2.00; H3 0.18 1.55 2.57; C4 -1.92 1.31 2.00; C5 -3.07 0.35 1.81; H6 -2.99 -0.64 2.28; C7 -4.37 0.87 1.40; C8 -4.59 2.28 1.40; C9 -3.60 3.19 1.90; H10 -3.88 4.21 2.19; C11 -2.26 2.74 2.48; H12 -2.28 2.78 3.59; O13 -1.31 3.71 2.06; Ru(s) 1.55 1.49 -0.27; Ru(s) 1.47 -1.13 -0.16; Ru(s) -1.10 1.51 -0.01; Ru(s) -1.16 -1.34 0.02; Ru(s) -3.35 0.13 -0.33; Ru(s) -5.93 0.09 0.18; Ru(s) -3.41 2.91 -0.28; Ru(s) -6.08 2.87 0.10; Ru(s) -1.12 4.20 0.16"}, "run_times": ["a search for a fragment's poses with the learned potential PET-MAD (69 atoms): 1,034 s on 16 vCPUs (Intel Xeon).", "relaxations with a learned potential, and not DFT (69 atoms): 30 s on one shared H100.", "rev-vdW-DF2 relaxation of a slab, 4 runs (56 to 69 atoms): 27 to 138 s each on 16 vCPUs (AMD EPYC, Intel Xeon).", "rev-vdW-DF2 single point on a slab, with a search for lower electronic states, 3 runs (56 to 69 atoms): 19 to 218 s each on 16 vCPUs (AMD EPYC).", "r²SCAN+rVV10 single point on a slab, with a search for lower electronic states, 2 runs (56 to 69 atoms): 96 to 134 s each on 16 vCPUs (AMD EPYC).", "optB88-vdW single point on a slab, with a search for lower electronic states, 2 runs (56 to 69 atoms): 45 to 64 s each on 16 vCPUs (AMD EPYC, Intel Xeon).", "RPBE single point on a slab, with a search for lower electronic states, 2 runs (56 to 69 atoms): 45 to 65 s each on 16 vCPUs (Intel Xeon).", "rev-vdW-DF2 force constants of an adsorbate by finite differences in the DFT code, 3 runs (69 atoms): 330 to 601 s each on 16 vCPUs (AMD EPYC, Intel Xeon)."]}